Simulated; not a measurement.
{"reaction": "SeH(iBu) → Se + isobutane", "what": "Reductive elimination of H–iBu from hydrido(isobutyl)selenium, in the gas", "ligands": {"iBu": "isobutyl"}, "about": "Each species is calculated as one uncharged molecule in vacuum, in its lowest form found, whatever its form in a real solid, liquid or vapour. Molecules are chosen to fill series, and some have never been made.", "series": ["Reductive elimination of H–iBu from MH(iBu), in the gas", "Reductive elimination of H–X from SeHX, in the gas"], "method": {"program": "The DFT code, in Gaussian basis sets, with all electrons and scalar relativity (X2C).", "structures": "Shapes, conformers and spins were searched with the learned potential OrbMol-v2. The lowest few of each spin were then relaxed in PBE0-D3(BJ), which also gave the harmonic vibrations. That used x2c-TZVPPall on C and H, and the energies' basis on other atoms.", "energies": "Single points on those structures, each with a search for lower electronic states, in x2c-TZVPPall (quadruple zeta from K on) with added diffuse functions, and with no counterpoise correction. Open shells are unrestricted, and so is a singlet where that lowers it. Each species has the spin that is lowest in ωB97M-V, which is the main method. ωB97M(2) is a double hybrid.", "CCSD(T)": "On restricted Hartree–Fock orbitals, in x2c-TZVPPall, plus MP2's change on going to x2c-QZVPPall with added diffuse functions. Hf to Hg instead have cc-pwCVTZ-PP and cc-pwCVQZ-PP, with core potentials. The valence is correlated, with any shells just under it, and the rest is frozen. It isn't extrapolated to a complete basis.", "thermal_terms": "An ideal gas at 1 bar, of rigid rotors with PBE0-D3(BJ)'s unscaled harmonic vibrations. The entropy of modes under about 100 cm⁻¹ is damped by Grimme's formula. Only one conformer counts, so entropies and free energies of floppy molecules are rough. All the methods share these terms, and the spin–orbit shift.", "charges_and_bond_orders": "Intrinsic charges and spin populations come from the DFT code's own form of intrinsic atomic orbitals, and bond orders are Wiberg–Mayer indices in similar orbitals.", "spin_orbit_coupling": "Only degenerate radicals' first-order lowering is counted, from their PBE0 orbitals, or for a free atom from the DFT code's built-in PBE atom."}, "check_against_measurements": "This reaction counts as unchecked, as the check had too few cases like it. On 16 measured enthalpies of reductive elimination (of H2, CH4, SiH4 or a halogen, mostly from groups 13 and 14), ωB97M-V is off by a mean of 11 kJ/mol (3.7%), and passes the marks that were set beforehand.", "check_of_the_search": "Of 139 random reactions that were searched again, with 2.5 times the effort and other random starts, 0 of 263 species and 2 of 32 saddles came out over 4 kJ/mol lower. The largest fall in a barrier was 41 kJ/mol (13%). The reaction enthalpies moved by a mean of 0.1 kJ/mol (0.04%). That leaves out 1 whose repeat hadn't ended.", "products_less_reactants": {"enthalpy_at_298_K_kJ_per_mol": {"ωB97M-V": 147.2, "PBE0-D3(BJ)": 160.7, "r²SCAN-D4": 159.2, "ωB97M(2)": 156.6, "CCSD(T)": 151.9}, "agreement": "The 5 values agree on its sign. They span 14 kJ/mol, or 9% of ωB97M-V's.", "its_parts_kJ_per_mol": {"ωB97M-V electronic energy": 153.5, "spin–orbit shift": -12.1, "PBE0-D3(BJ) zero-point energy": 4.2, "heating to 298 K": 1.6}, "PBE0-D3(BJ)_entropy_at_298_K_J_per_mol_K": 108, "ωB97M-V_Gibbs_energy_at_1_bar_kJ_per_mol": {"298 K": 115, "500 K": 93, "700 K": 71}, "D3(BJ)_dispersion's_part_of_PBE0's_value_kJ_per_mol": 9.0}, "barrier": {"path": "One step, in the reactant's spin, in which a hydrogen moves from the centre to the ligand, which leaves. No other mechanism was searched, and one may be faster. No saddle in the product's spin was searched, nor the crossing to it, so the real rate may be higher or lower by powers of ten.", "no_result": "The learned potential OrbMol-v2 found a saddle point, but neither PBE0-D3(BJ) nor ωB97M-V gave one from it that joins these reactants and products. That doesn't show that there is none."}, "species": [{"species": "SeH(iBu)", "name": "hydrido(isobutyl)selenium", "formula": "C4H10Se", "spin": "singlet", "starts_relaxed": {"by the learned potential": 32, "by DFT, until clearly higher": 3}, "in_PBE0-D3(BJ)": {"bonds_to_the_centre": [{"ligand": "H", "count": 1, "distances_Å": {"Se–H": 1.466}, "bond_order": 0.98, "relaxed_force_constant_N_per_m": 344, "ligand's_intrinsic_charge_e": 0.06}, {"ligand": "iBu", "count": 1, "distances_Å": {"Se–C": 1.957}, "bond_order": 1.0, "relaxed_force_constant_N_per_m": 242, "ligand's_intrinsic_charge_e": -0.03}], "angles_degrees": {"C–Se–H": [95]}, "centre's_charge_e": {"intrinsic": -0.04, "Bader": 0.15}, "dipole_moment_D": 1.55, "highest_filled_level_eV": -6.44, "orbital_gap_eV": 6.08, "zero_point_energy_kJ_per_mol": 341.2, "entropy_at_298_K_J_per_mol_K": 361, "strongest_harmonic_infrared_bands_[cm⁻¹,km/mol]": [[3036, 26], [3041, 29], [3112, 48], [3120, 29], [3133, 28]], "atoms_Å": "Se 0.000 0.000 0.000; H 0.201 1.443 -0.170; C -3.819 0.587 -1.875; C -2.794 0.592 -0.747; C -3.362 -0.053 0.506; C -1.525 -0.098 -1.222; H -4.090 -0.438 -2.146; H -4.733 1.101 -1.573; H -3.434 1.080 -2.770; H -2.543 1.633 -0.518; H -4.253 0.478 0.847; H -3.649 -1.090 0.306; H -2.632 -0.054 1.316; H -1.195 0.296 -2.183; H -1.693 -1.171 -1.349"}}, {"species": "Se", "name": "selenium atom", "formula": "Se", "spin": "triplet", "⟨S²⟩_in_ωB97M-V": 2.003, "spins_tried": ["singlet", "triplet"], "electronic_energies_of_other_low_spins_over_this_one_kJ_per_mol": {"broken-symmetry singlet (a mixture of spins, with ⟨S²⟩ = 1.01 in ωB97M-V)": {"ωB97M-V": 37.3, "PBE0-D3(BJ)": 37.9, "r²SCAN-D4": 34.9, "ωB97M(2)": 42.4}}, "in_PBE0-D3(BJ)": {"centre's_intrinsic_spin_population": 2.0, "dipole_moment_D": 0.0, "highest_filled_level_eV": -6.86, "orbital_gap_eV": 2.66, "zero_point_energy_kJ_per_mol": 0.0, "entropy_at_298_K_J_per_mol_K": 177, "atoms_Å": "Se 0.000 0.000 0.000"}}, {"species": "isobutane", "name": "isobutane", "formula": "C4H10", "smiles": "CC(C)C", "spin": "singlet"}], "run_times": ["search over shapes, conformers and spins, with the learned potential OrbMol-v2, 2 runs (14 to 15 atoms): 19 to 71 s each on 4 vCPUs (AMD EPYC, Intel Xeon).", "PBE0-D3(BJ) relaxations and vibrations, in the DFT code, 3 runs (1 to 15 atoms): 22 to 206 s each on 4 vCPUs (AMD EPYC).", "single points in four functionals, with PBE0's charges and bond orders, in the DFT code, 4 runs (1 to 15 atoms): 11 to 100 s each on 4 vCPUs (AMD EPYC).", "CCSD(T) in a triple-zeta basis, and MP2 in a quadruple-zeta one, in the DFT code, 2 runs (14 to 15 atoms): 26 to 72 s each on 16 vCPUs (AMD EPYC).", "CCSD(T) in a triple-zeta basis, and MP2 in a quadruple-zeta one, in the DFT code (1 atoms): 7 s on 4 vCPUs (AMD EPYC).", "search for the saddle point, with the learned potential OrbMol-v2 (15 atoms): 264 s on 4 vCPUs (AMD EPYC).", "PBE0-D3(BJ) saddle search and vibrations, in the DFT code (15 atoms): 116 s on 4 vCPUs (AMD EPYC).", "ωB97M-V saddle search, relaxations and vibrations, in the DFT code (15 atoms): 358 s on 8 vCPUs (AMD EPYC)."]}